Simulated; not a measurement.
{"material": "GaN with La on 16.7% of the cation sites, as a (0001) film at -2% biaxial strain", "series": ["GaN with 8 X on cation sites, in a cell of 48 formula units, as a film at -2% strain: the element X changes", "Wurtzites with 8 La on cation sites, in a cell of 48 formula units, as a film at -2% strain: the host changes", "GaN with n La on cation sites, in a cell of 48 formula units, as a film at -2% strain: the number n changes", "GaN with 8 La on cation sites, in a cell of 48 formula units, as a film: the strain changes"], "method": "Plane-wave PAW DFT in our DFT code, with static nuclei, in a neutral periodic cell of 48 formula units, Ga40La8N48. Structures were searched with the learned potential PET-MAD, which also proposed the steps, and relaxed on r²SCAN+rVV10's forces at the k-point (¼, ¼, ¼). Values in r²SCAN, PBEsol and LDA are each relaxed again in that functional, on its own lattice, and HSE06's are single points on the r²SCAN+rVV10 structures. Energies, gaps and charges are taken on four k-points that include Γ, after a search for lower electronic states, which also tries spin in the main method, and in the others if the gap is narrow. A gap is between the last filled and the first empty level there, a defect's included. The smooth cutoff is centred at 570 eV, or 510 eV in HSE06. The film is a bulk cell with no surfaces, whose plane is held at this strain from the same composition's stress-free wurtzite phase (positive is tensile). Its height is free. The cations are in one fixed quasi-random arrangement. Coordinations are Hoppe's effective ones, with their weighted bond lengths. The dopants' and vacancies' sites aren't searched again in the reversed state, so it can differ in energy. Uniform reversal is a climbing elastic band on which the columns of atoms along c are held in step. The atoms are otherwise free. A barrier is its top over the starting state. That top wasn't tested for a second unstable direction, so a lower way may lie beside it. The polarisation is half the charge that a reversal moves along c, by Berry phases. Those phases, and the images' and the reversed state's energies, are at (¼, ¼, ¼). The steepest slope is the field along c at which the band's own path would run downhill throughout. Nothing is relaxed in a field, so it only estimates the intrinsic coercive field. Real films switch by nuclei and moving walls, at lower fields. The free path holds no atoms, and its barrier depends on the cell's size. It was searched with PET-MAD, on which its way between the saddles rests. The other methods have only the saddle that is highest in the main one.", "known_errors": ["The checks against measurements give mean differences, for r²SCAN+rVV10 unless another method is named. Our marks were set beforehand. A value's is in brackets, and changes between compositions or stresses have to be within 50% of their size, with 80% going the right way.", "The polarisation, against the remanent one of AlScN, AlBN, AlYN, AlGdN, GaScN and ZnMgO films: 7% off on 15 values (mark 10%); the changes are 37% off; 6 of 6 go the right way. This met our marks.", "The steepest slope of a uniform reversal's energy against its polarisation, in stress-free cells, against alloy films' coercive fields: 4.0 times as large on 9 values (mark 50%). This missed our marks. In clamped AlScN it's 6 times. Films switch by nuclei and moving walls.", "That slope's relative changes, against those of coercive fields: the changes are 39% off; 12 of 14 go the right way. This met our marks.", "Barriers have no measured values. Other dopants weren't checked, nor the effects of vacancies.", "VASP's r²SCAN+rVV10 differs by 1% on 6 barriers (of 228 meV per formula unit on average).", "In undoped crystals, on 24 barriers (of 409 meV per formula unit on average), the differences from the RPA are 3% for r²SCAN+rVV10, 4% for r²SCAN, 8% for PBEsol, 4% for LDA and 2% for HSE06.", "The free path is searched twice, the second time harder, and the lower sound one is kept. ", "Our DFT code warns that the Berry phases' mesh is coarse, but 2×2×4 k-points changed 7 polarisations by 0.2% at most.", "Another quasi-random arrangement of the dopants changed 12 uniform barriers by 4% on average, and 19 meV per formula unit at most."], "starting_state": {"r²SCAN+rVV10": {"a_A": 3.247, "c_A": 5.409, "c_over_a": 1.666, "mean_u": 0.3737, "least_and_most_buckling_of_a_column_A": [0.22, 0.84], "volume_per_cation_site_A3": 24.69, "by_element": {"Ga": {"coordination": 4.0, "bond_A": 1.949, "bader_charge_e": 1.63}, "La": {"coordination": 4.0, "bond_A": 2.329, "bader_charge_e": 1.84}, "N": {"coordination": 3.5, "bond_A": 1.961, "bader_charge_e": -1.67}}, "mean_stress_in_the_plane_GPa": -6.7}, "gap_eV": {"r²SCAN+rVV10": 1.66, "HSE06": 2.54}}, "uniform_reversal": {"by the layered hexagonal structure": {"motion": "Each buckled layer flattens, and buckles the other way.", "barrier_meV_per_formula_unit": {"r²SCAN+rVV10": 472.4, "r²SCAN": 446.9, "PBEsol": 448.0, "LDA": 473.8, "HSE06": 457.2}, "polarisation_uC_per_cm2": {"r²SCAN+rVV10": 129.0, "r²SCAN": 128.0, "PBEsol": 128.6, "LDA": 131.4}, "reversed_state's_energy_meV_per_formula_unit": {"r²SCAN+rVV10": 11.7, "r²SCAN": 11.3, "PBEsol": 10.6, "LDA": 11.6}, "no_field": "In r²SCAN+rVV10, r²SCAN, PBEsol and LDA the band takes another way, or is too irregular for one.", "r²SCAN+rVV10": {"anions'_mean_travel_against_the_cations_A": 1.368, "effective_charge_of_an_anion_over_that_travel_e": -2.91, "images": {"charge_switched_uC_per_cm2": [0.0, 1.0, 7.6, 25.6, 47.8, 68.7, 88.2, 107.9, 130.6, 145.3, 168.5, 193.4, 220.1, 243.3, 255.8, 257.7, 258.0], "energy_meV_per_formula_unit": [0.0, 12.0, 67.9, 192.7, 327.0, 414.7, 456.3, 469.6, 472.9, 463.6, 445.5, 394.2, 282.0, 145.5, 55.2, 20.3, 11.7], "largest_force_left_eV_per_A": 0.08}}, "top": {"r²SCAN+rVV10": {"a_A": 3.247, "c_A": 5.91, "c_over_a": 1.82, "mean_u": 0.5028, "least_and_most_buckling_of_a_column_A": [-0.05, 0.01], "volume_per_cation_site_A3": 26.97, "by_element": {"Ga": {"coordination": 3.3, "bond_A": 1.889, "bader_charge_e": 1.6}, "La": {"coordination": 3.7, "bond_A": 2.347, "bader_charge_e": 1.88}, "N": {"coordination": 2.8, "bond_A": 1.894, "bader_charge_e": -1.65}}, "mean_stress_in_the_plane_GPa": -6.0}, "gap_eV": {"r²SCAN+rVV10": 1.23, "HSE06": 2.02}}}}, "lowest_free_path_found": {"search": "PET-MAD relaxed 10 paths, towards 1 reversed state. The one that was kept, by its r²SCAN+rVV10 top, began as the route by the layered hexagonal structure, taken by single columns. It has 20 high summits in PET-MAD, of which r²SCAN+rVV10 refined 1.", "barrier_meV_per_formula_unit": {"r²SCAN+rVV10": 71.7, "r²SCAN": 67.8, "PBEsol": 66.6, "LDA": 70.9, "HSE06": 67.2}, "r²SCAN+rVV10": {"barrier_eV_per_cell": 3.44, "barrier_over_the_lowest_uniform_one": 0.15, "columns_at_the_top": {"under a fifth of the way": 2, "on their way": 1, "over four fifths of the way": 21}}, "top": {"r²SCAN+rVV10": {"a_A": 3.247, "c_A": 5.468, "c_over_a": 1.684, "mean_u": 0.6042, "least_and_most_buckling_of_a_column_A": [-0.9, 0.68], "volume_per_cation_site_A3": 24.96, "by_element": {"Ga": {"coordination": 3.9, "bond_A": 1.942, "bader_charge_e": 1.64}, "La": {"coordination": 4.0, "bond_A": 2.333, "bader_charge_e": 1.84}, "N": {"coordination": 3.5, "bond_A": 1.954, "bader_charge_e": -1.67}}, "mean_stress_in_the_plane_GPa": -7.4}, "gap_eV": {"r²SCAN+rVV10": 1.55, "HSE06": 2.43}}}, "changes": {"from": "GaN with La on 16.7% of the cation sites, as a (0001) film at 0% biaxial strain", "the barrier to uniform reversal by the layered hexagonal structure, in meV per formula unit": {"r²SCAN+rVV10": 23.5, "r²SCAN": 12.3, "PBEsol": 24.6, "LDA": 27.0, "HSE06": 12.8, "methods_agree_on_the_sign": "yes"}, "the barrier on the lowest free path found, in meV per formula unit": {"r²SCAN+rVV10": 1.7, "r²SCAN": 6.2, "PBEsol": 2.3, "LDA": -0.3, "HSE06": 9.5, "methods_agree_on_the_sign": "too close to tell"}, "the polarisation that reverses by the layered hexagonal structure, in μC/cm²": {"r²SCAN+rVV10": 8.7, "r²SCAN": 8.4, "PBEsol": 8.8, "LDA": 9.2, "methods_agree_on_the_sign": "yes"}}, "r²SCAN+rVV10_structure_at_the_top_by_the_layered_hexagonal_structure": {"cell_A": [[9.74, 0.0, 0.0], [0.0, 11.247, 0.0], [0.0, 0.0, 11.819]], "fractional_positions": {"Ga": "0.9928 0.0043 0.9425; 0.1592 0.2389 0.9340; 0.0023 0.1756 0.2580; 0.1755 0.4135 0.1368; 0.0028 0.9832 0.5225; 0.1499 0.2517 0.5118; 0.9885 0.1641 0.7081; 0.1565 0.4095 0.7570; 0.9927 0.4937 0.9265; 0.1654 0.7581 0.9466; 0.0121 0.6916 0.1680; 0.1541 0.9433 0.1818; 0.0086 0.4956 0.5281; 0.1522 0.7340 0.4383; 0.9899 0.6645 0.7511; 0.1580 0.9253 0.7524; 0.3351 0.0068 0.9504; 0.5016 0.2564 0.9526; 0.3266 0.1828 0.2290; 0.5367 0.3857 0.1901; 0.5021 0.2506 0.5150; 0.3261 0.1521 0.7105; 0.3448 0.4987 0.9719; 0.4933 0.7503 0.9245; 0.4909 0.9395 0.2227; 0.5058 0.7403 0.4571; 0.5042 0.9164 0.7201; 0.8262 0.2584 0.9885; 0.6655 0.1686 0.3025; 0.6644 0.9830 0.4745; 0.8337 0.2419 0.5006; 0.6673 0.1515 0.6988; 0.8269 0.4129 0.6991; 0.6744 0.5021 0.9383; 0.8348 0.7465 0.9508; 0.8517 0.9197 0.2796; 0.6668 0.5004 0.4968; 0.8396 0.7382 0.4891; 0.6775 0.6755 0.7235; 0.8301 0.9101 0.6891", "La": "0.3271 0.9924 0.4661; 0.4804 0.4278 0.7192; 0.3280 0.6789 0.1818; 0.3203 0.4425 0.3731; 0.3097 0.7016 0.6612; 0.6608 0.9901 0.0260; 0.8918 0.4487 0.2922; 0.6737 0.6770 0.1937", "N": "0.0072 0.0129 0.2537; 0.1586 0.2608 0.2064; 0.0002 0.1508 0.5195; 0.1112 0.3942 0.4443; 0.9903 0.9979 0.7141; 0.1603 0.2410 0.7411; 0.9836 0.1692 0.9497; 0.1662 0.4107 0.9543; 0.0865 0.5428 0.2085; 0.1486 0.7953 0.1194; 0.9984 0.6455 0.4716; 0.1471 0.8766 0.5124; 0.9879 0.4923 0.7499; 0.1384 0.7613 0.7693; 0.9960 0.6595 0.9498; 0.1663 0.9364 0.9261; 0.3213 0.0163 0.2284; 0.4943 0.2487 0.2728; 0.3230 0.1958 0.4921; 0.5107 0.4154 0.4877; 0.3237 0.9875 0.6906; 0.4972 0.2232 0.6965; 0.3357 0.1721 0.9497; 0.5031 0.4189 0.9197; 0.3657 0.4624 0.1502; 0.5044 0.8117 0.1344; 0.3350 0.6789 0.3989; 0.5211 0.8859 0.5305; 0.2741 0.5143 0.6981; 0.5150 0.7479 0.7502; 0.3306 0.6628 0.9532; 0.4853 0.9193 0.9159; 0.6642 0.9956 0.2812; 0.8385 0.2451 0.3010; 0.6601 0.1545 0.4826; 0.8315 0.4178 0.5229; 0.6747 0.9928 0.7217; 0.8228 0.2463 0.6901; 0.6556 0.1958 0.0215; 0.8352 0.4186 0.9706; 0.6861 0.4781 0.1927; 0.8758 0.7558 0.2611; 0.6721 0.6580 0.4498; 0.8367 0.9080 0.4825; 0.6903 0.5158 0.7438; 0.8413 0.7447 0.6809; 0.6662 0.6698 0.9681; 0.8597 0.9016 0.9887"}}, "run_times": ["one route's r²SCAN+rVV10 relaxations and elastic bands in our DFT code, with starts and steps from PET-MAD (96 atoms): 3,086 s on 8 vCPUs (Intel Xeon).", "a search for paths with PET-MAD, and its r²SCAN+rVV10 saddles in our DFT code, 2 runs (96 atoms): 3,108 to 9,693 s each on 8 vCPUs (AMD EPYC, Intel Xeon).", "r²SCAN+rVV10 single points in our DFT code, with a search for lower electronic states and Bader charges (96 atoms): 723 s on 8 vCPUs (Intel Xeon).", "the phases, bands and saddle relaxed again in r²SCAN, in our DFT code, with steps from PET-MAD (96 atoms): 1,522 s on 8 vCPUs (AMD EPYC).", "r²SCAN single points in our DFT code, with a search for lower electronic states (96 atoms): 138 s on 8 vCPUs (Intel Xeon).", "the phases, bands and saddle relaxed again in PBEsol, in our DFT code, with steps from PET-MAD (96 atoms): 1,177 s on 8 vCPUs (Intel Xeon).", "PBEsol single points in our DFT code, with a search for lower electronic states (96 atoms): 173 s on 8 vCPUs (Intel Xeon).", "the phases, bands and saddle relaxed again in LDA, in our DFT code, with steps from PET-MAD (96 atoms): 1,109 s on 8 vCPUs (Intel Xeon).", "LDA single points in our DFT code, with a search for lower electronic states (96 atoms): 119 s on 8 vCPUs (Intel Xeon).", "HSE06 single points in our DFT code, with a search for lower electronic states (96 atoms): 4,695 s on 16 vCPUs (Intel Xeon).", "r²SCAN+rVV10 single points in our DFT code, with a search for lower electronic states and Berry phases (96 atoms): 634 s on 8 vCPUs (Intel Xeon).", "r²SCAN single points in our DFT code, with a search for lower electronic states and Berry phases (96 atoms): 1,061 s on 8 vCPUs (Intel Xeon).", "PBEsol single points in our DFT code, with a search for lower electronic states and Berry phases (96 atoms): 245 s on 8 vCPUs (Intel Xeon).", "LDA single points in our DFT code, with a search for lower electronic states and Berry phases (96 atoms): 237 s on 8 vCPUs (Intel Xeon)."]}